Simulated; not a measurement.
{"formula": "ZrO2", "space_group": "P2_1/c", "property": "Seebeck coefficient against doping and temperature", "of": {"carriers": "electrons"}, "method": {"name": "Boltzmann equation at a constant relaxation time, on r²SCAN's bands with spin–orbit coupling", "program": "The DFT code and BoltzTraP2 26.3.1", "known_error": "In our only tests with gaps over 1 eV in r²SCAN, on three oxides and TiCoSb, whose gaps reach 2.2 eV, it fell short of all 14 measured coefficients, typically by a third."}, "notes": ["BoltzTraP2 interpolated the bands from 253 k-points that symmetry leaves distinct, and misses further points near the edges by about 1 meV.", "Each mass is that of one parabolic band with as many electrons and the same conductivity or Seebeck coefficient.", "The values without an axis are for grains of all orientations side by side. In so low a symmetry the axes are the conductivity's principal ones, which are found anew at each doping and temperature.", "While one sign of carrier conducts, the coefficient depends on how the relaxation time changes with energy, and not on its length. The second set of values has scattering in proportion to the density of states, which in doped crystals missed measurements by more, nearly always falling short, and sometimes had the wrong sign.", "Doping only moves the Fermi level in the static crystal's bands, which is crude at 10²¹ per cm³. Phonon drag and polarons are left out, and whether the crystal can be so doped or so heated isn't calculated.", "The remaining notes are on the crystal's structure and ground state.", "The gap in r²SCAN is typically 20 to 30% too narrow, by our tests."], "caution": "Some of these results are doubtful; see the notes after them.", "values": {"net_doping_per_cm3": [1e+18, 1e+19, 1e+20, 1e+21], "seebeck_coefficient_microvolt_per_K": {"300 K": [-618, -420, -228, -76], "600 K": [-708, -510, -314, -136], "900 K": [-761, -562, -365, -179]}, "seebeck_coefficient_with_scattering_by_density_of_states_microvolt_per_K": {"300 K": [-572, -374, -184, -45], "600 K": [-657, -459, -263, -92], "900 K": [-707, -508, -312, -128]}, "seebeck_coefficient_by_axis_microvolt_per_K": {"best conducting": {"300 K": [-619, -421, -228, -75], "600 K": [-706, -508, -312, -133], "900 K": [-756, -558, -361, -173]}, "second": {"300 K": [-607, -409, -217, -70], "600 K": [-696, -498, -302, -128], "900 K": [-750, -552, -355, -170]}, "third": {"300 K": [-664, -466, -270, -96], "600 K": [-751, -552, -355, -166], "900 K": [-802, -604, -406, -214]}}, "conductivity_over_relaxation_time_1e18_per_ohm_m_s": {"300 K": [0.016, 0.16, 1.6, 14], "600 K": [0.014, 0.14, 1.4, 13], "900 K": [0.013, 0.13, 1.3, 12]}, "conductivity_over_relaxation_time_by_axis_1e18_per_ohm_m_s": {"best conducting": {"300 K": [0.025, 0.25, 2.4, 22], "600 K": [0.022, 0.22, 2.2, 20], "900 K": [0.02, 0.2, 2.0, 19]}, "second": {"300 K": [0.019, 0.19, 1.8, 14], "600 K": [0.016, 0.16, 1.5, 13], "900 K": [0.013, 0.13, 1.3, 12]}, "third": {"300 K": [0.0038, 0.039, 0.41, 5.6], "600 K": [0.005, 0.05, 0.51, 5.7], "900 K": [0.0056, 0.056, 0.56, 5.9]}}, "fermi_level_above_the_conduction_band_bottom_eV": {"300 K": [-0.12, -0.06, 0.0, 0.12], "600 K": [-0.3, -0.18, -0.06, 0.1], "900 K": [-0.5, -0.33, -0.14, 0.07]}, "conductivity_mass_in_electron_masses": {"300 K": [1.8, 1.8, 1.8, 2.0], "600 K": [2.0, 2.0, 2.0, 2.2], "900 K": [2.2, 2.2, 2.2, 2.3]}, "seebeck_mass_in_electron_masses": {"300 K": [2.6, 2.6, 2.6, 2.6], "600 K": [2.6, 2.6, 2.6, 2.7], "900 K": [2.6, 2.6, 2.6, 2.7]}, "highest_power_factor_over_relaxation_time_1e10_W_per_m_K2_s": {"300 K": 9.5, "600 K": 24, "900 K": 39}, "doping_at_that_power_factor_per_cm3": {"300 K": 3e+20, "600 K": 9e+20, "900 K": 1e+21}, "seebeck_coefficient_at_that_power_factor_microvolt_per_K": {"300 K": -142, "600 K": -144, "900 K": -179}, "gap_of_these_bands_eV": 4.16}, "structure": {"cell": {"a": 5.154, "b": 5.226, "c": 5.331, "beta": 99.41}, "sites": [["Zr", "4e", 0.2239, 0.0421, 0.2903], ["O", "4e", 0.0503, 0.7573, 0.0222], ["O", "4e", 0.4311, 0.1671, 0.6554]], "relaxed_in": "r²SCAN", "starting_structure": "a calculated one from the Open Quantum Materials Database"}, "ground_state": {"method": "r²SCAN", "program": "dft", "energy_above_hull_meV_per_atom": 0, "magnetic_order": "none"}, "notes_on_the_results": {"notes": ["The bands have a gap of 4.16 eV, against a gap of 4.16 eV without spin–orbit coupling.", "Within 0.3 eV of their bottom, the conduction bands have minima at the zone-boundary point k = (0.5, 0, 0) (one valley). Here k is in the reciprocal axes of the conventional cell. Valleys with a barrier of under 15 meV between them count as one.", "The highest power factor is sought among the dopings of 10¹⁷ to 10²¹ per cm³ that give the coefficient the carriers' own sign, and leave the Fermi level within 0.5 eV of the gap. At 900 K it is still rising at one of those limits.", "The remaining notes are on the crystal's structure and ground state.", "The crystal's relaxation moved far from the starting structure."]}, "run_times": {"this_property": ["r²SCAN+SOC single point with band energies, 2 runs (12 atoms, 72 k-points): 17 s (bands at 87 k-points) and 25 s (bands at 202 k-points) on 16 vCPUs (AMD EPYC).", "BoltzTraP2, band interpolation and Boltzmann transport (12 atoms, 11 bands, 253 irreducible k-points): 6 s on 4 vCPUs (AMD EPYC).", "BoltzTraP2, band interpolation and search for valleys (12 atoms, 11 bands, 253 irreducible k-points): 2 s on 4 vCPUs (AMD EPYC).", "Together these used 12 vCPU-minutes."]}}